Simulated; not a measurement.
{"formula": "CuOF2", "space_group": "C2/m", "property": "effective masses", "method": {"name": "r²SCAN+rVV10 without spin–orbit coupling or phonons, as the bare bands' conductivity masses, averaged over each edge's carriers at 300 K", "program": "The DFT code and BoltzTraP2 26.3.1"}, "notes": ["The layers lie in the ab plane.", "A carrier's mass is the harmonic mean over directions.", "The distance to the next band is the least at one k-point, among the states within 0.1 eV of the edge.", "The masses are averaged over magnetic domains.", "The moments are held in their order, which a real crystal may have lost at 300 K. Another order, even of nearly the same energy, can halve or double a heavy mass.", "Values are capped at 50 mₑ. A heavier mass is only rough, and the interpolation's noise can make it far too light.", "The remaining notes are on the crystal's structure and ground state.", "Without a U, the gap in r²SCAN+rVV10 of a compound with moments on an open d shell can be several times too narrow.", "r²SCAN+rVV10 can choose the wrong magnetic order, or give one to a crystal that really has none."], "caution": "Some of these results are doubtful; see the notes after them.", "values": {"electron_mass_mₑ": 8.1, "electron_masses_by_direction_mₑ": {"along b": 2.7, "at 7° from a": "over 50", "at 7° from the normal to the ab plane": "over 50"}, "electron_mass_within_layers_mₑ": 5.4, "electron_density_of_states_mass_mₑ": 23, "effective_density_of_conduction_states_at_300_K_per_cm3": 2.7e+21, "distance_to_the_next_conduction_band_of_its_spin_eV": 0.0, "hole_mass_mₑ": 9.6, "hole_masses_by_direction_mₑ": {"along a": 3.9, "along b": 17, "normal to the ab plane": "over 50"}, "hole_mass_within_layers_mₑ": 6.4, "hole_density_of_states_mass_mₑ": 12, "effective_density_of_valence_states_at_300_K_per_cm3": 1.1e+21, "distance_to_the_next_valence_band_of_its_spin_eV": 0.13}, "structure": {"cell": {"a": 6.237, "b": 2.897, "c": 11.504, "beta": 106.7}, "sites": [["Cu", "4i", 0.1973, 0, 0.3273], ["O", "4i", 0.0384, 0, 0.9576], ["F", "4i", 0.2127, 0, 0.7562], ["F", "4i", 0.3982, 0, 0.591]], "relaxed_in": "r²SCAN+rVV10", "starting_structure": "a calculated one from the Alexandria database"}, "ground_state": {"method": "r²SCAN+rVV10", "program": "dft", "energy_above_hull_meV_per_atom": 63, "magnetic_order": "antiferromagnetic"}, "notes_on_the_results": {"notes": ["Electrons: 2.72 mₑ along b, 430 at 7° from a and 1400 at 7° from the normal to the ab plane, with a harmonic mean of 8.09. Within the layers the mass runs from 2.72 mₑ along b to 430 along a, with a harmonic mean of 5.41, or 5.16 with the heavier counted as 50. Their density-of-states mass, with all bands and valleys, is 22.8 mₑ. At the edge's own wavevector, the next band of its spin lies 0.02 eV higher. Among the states within 0.1 eV of the edge, that vertical distance falls to zero.", "Holes: 3.92 mₑ along a, 17.3 along b and 70000 normal to the ab plane, with a harmonic mean of 9.59. Within the layers the mass runs from 3.92 mₑ along a to 17.3 along b, with a harmonic mean of 6.40. Their density-of-states mass, with all bands and valleys, is 12.5 mₑ. At the edge's own wavevector, the next band of its spin lies 0.23 eV lower. Among the states within 0.1 eV of the edge, that vertical distance falls to about 0.13 eV.", "The gap of these bands, 1.29 eV, is well under HSE06's, 3.80, but HSE06 can overstate the gaps of such compounds, so either may be the nearer.", "The magnetic cell is twice as large as the crystal's primitive cell. That folds the bands, so the next band can be the same one, brought from another wavevector.", "The remaining notes are on the crystal's structure and ground state.", "The crystal's relaxation moved far from the starting structure.", "In its magnetic order, a distortion strains the crystal by up to 0.3% and shifts atoms by up to 0.02 Å, which is averaged out in the structure that is given."], "on_the_method": {"known_error": "We have no test on magnets or on bands as narrow as its electrons' and holes', whose masses depend strongly on the functional, and whose real carriers often hop as small polarons."}}, "run_times": {"this_property": ["r²SCAN+rVV10 single point with band energies, 2 runs (16 atoms, 216 k-points, spin-polarised): 34 s (bands at 146 k-points) and 36 s (bands at 298 k-points) on 16 vCPUs.", "BoltzTraP2, band interpolation and Boltzmann transport (16 atoms, 12 bands, 408 irreducible k-points): 7 s on 4 vCPUs (AMD EPYC).", "r²SCAN+rVV10 single point with band energies, 3 runs (16 atoms, 216 k-points, spin-polarised): from 15 s (bands at 1 k-point) to 41 s (bands at 320 k-points) on 16 vCPUs (AMD EPYC), summing to 84 s.", "Together these used 42 vCPU-minutes."]}}